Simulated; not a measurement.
{"material": "amorphous Ca₀.₈Ta₀.₂O₁.₃ on GaN", "family": "amorphous insulators on GaN and silicon carbide", "design": {"channel": "GaN", "host": "Ca", "guest": "Ta", "share": 0.2, "nitrogen": 0}, "what": "one cell of amorphous Ca₀.₈Ta₀.₂O₁.₃", "formula": "Ca40Ta10O65", "method": "Quenched from the melt with the learned potential PET-MAD, which also gave the vibrations, and relaxed with its cell in r²SCAN (our DFT code). The gap with vibrations is from one snapshot, so its difference from the gap at rest is noisy. A gap is at Γ. It passes over one filled level for every 20 anions, and up to as many empty ones that are spread over fewer than ten atoms. Our DFT code is version 0.2.0, and VASP is version 6.6.1, in our patched build r10. PET-MAD gives forces in two ways, as the gradient of its energy and by a quicker direct prediction, which needn't agree with it. This cell was quenched with the gradient, and the glasses in the method's own check against measurements with the direct forces. The optical permittivity is from r²SCAN in VASP.", "check_against_measurements": {"summary": "Barriers for holes were compared with 18 photoemission values from three groups, mostly of simple oxides on GaN. A change of insulator within one group's values was 0.63 eV off, against 1.03 eV for predicting no change, but among the metal oxides alone it was hardly better than predicting no change. Barriers for electrons failed the same check (1.6 eV off, no better than no change), and oxynitrides, the interface's own dipole and the other properties are unchecked.", "properties": {"barrier for holes": {"bar": "missed, with an error in a change of 0.63 eV, where 0.5 was allowed and predicting no change gives 1.03", "least_change_taken_as_resolved": "0.65 eV"}}, "failed": {"barrier for electrons": "an error in a change of 1.63 eV, against a bar of 0.50 and 1.60 for predicting no change"}}, "known_limit": "Against 12 measured cases on GaN and SiC, ten of this method's conduction edges were within about 0.8 eV, as often high as low. MgO's was about 3 eV too low, and that of an oxide of Al and Ti 1.5 eV too high. So a change in the barrier for electrons between insulators was no better than predicting none.", "caveats": ["By our own rule, a cell is partly crystallised if its cations' strongest Bragg peak is over half a perfect crystal's. Glassy ones have 0.15 to 0.4 of it, and some lie between.", "The hybrid's gaps of these glasses can miss those of real films by about 2 eV either way. Silica's is 9.9 eV against a measured 8.9 (Afanas'ev and Stesmans, 2000), and MgO's barriers on GaN are 2.3 eV for holes and 0.1 for electrons, against a measured 1.2 and 2.8 (Supardan and colleagues, 2019)."], "quench_ps": 14.1, "partly_crystallised": false, "density_g_cm3": 4.255, "optical_permittivity_zz": 3.395, "gap_ev": {"r2scan": 3.935, "hse06": 4.923, "dielectric_dependent_pbe0": 6.053, "dielectric_dependent_pbe0_with_vibrations": 5.739}, "cations": {"Ca": {"anions_around": 5.6, "median_bond_angstrom": 2.349}, "Ta": {"anions_around": 5.4, "median_bond_angstrom": 1.962}}, "largest_force_left_ev_angstrom": 0.047, "structure_from_learned_potential": {"lattice_angstrom": [[12.038, 0.0, 0.0], [0.0, 12.038, 0.0], [0.0, 0.0, 12.038]], "sites_fractional": [["O", 0.5406, 0.7188, 0.8863], ["O", 0.1382, 0.2084, 0.6509], ["Ta", 0.789, 0.7392, 0.5864], ["O", 0.7086, 0.4999, 0.367], ["Ca", 0.59, 0.8869, 0.8071], ["Ca", 0.8402, 0.7619, 0.8861], ["Ca", 0.8514, 0.232, 0.1849], ["Ca", 0.2663, 0.256, 0.7853], ["O", 0.0291, 0.5077, 0.946], ["Ta", 0.0035, 0.7499, 0.0894], ["O", 0.8913, 0.3372, 0.8595], ["Ca", 0.6608, 0.6779, 0.0267], ["Ta", 0.5342, 0.1903, 0.8577], ["O", 0.4152, 0.4791, 0.4141], ["Ca", 0.1714, 0.8558, 0.8895], ["Ca", 0.9102, 0.5147, 0.7741], ["Ca", 0.0987, 0.1148, 0.934], ["O", 0.7733, 0.8976, 0.5665], ["O", 0.9531, 0.1148, 0.283], ["Ca", 0.933, 0.2321, 0.668], ["O", 0.9822, 0.0925, 0.7924], ["Ca", 0.59, 0.5662, 0.5028], ["O", 0.0731, 0.8632, 0.4896], ["Ca", 0.5369, 0.5107, 0.2506], ["O", 0.0926, 0.3717, 0.1238], ["O", 0.6137, 0.8121, 0.1638], ["Ca", 0.1622, 0.5505, 0.124], ["Ta", 0.2185, 0.8815, 0.4453], ["O", 0.0803, 0.5658, 0.7089], ["O", 0.0006, 0.8116, 0.9435], ["O", 0.229, 0.0608, 0.7981], ["O", 0.6343, 0.732, 0.6187], ["O", 0.4559, 0.2243, 0.7187], ["Ca", 0.8127, 0.1304, 0.914], ["O", 0.4652, 0.8858, 0.6767], ["O", 0.9796, 0.3994, 0.6061], ["O", 0.4079, 0.8801, 0.3534], ["O", 0.3905, 0.2214, 0.9417], ["O", 0.0268, 0.8723, 0.1783], ["Ca", 0.1176, 0.1131, 0.2062], ["Ca", 0.2763, 0.6199, 0.3977], ["Ca", 0.4205, 0.3871, 0.5906], ["Ta", 0.0023, 0.3558, 0.9887], ["Ca", 0.832, 0.5166, 0.2054], ["O", 0.2283, 0.0117, 0.5637], ["O", 0.4838, 0.0831, 0.1685], ["O", 0.4011, 0.855, 0.1088], ["O", 0.4806, 0.5498, 0.6521], ["Ca", 0.3916, 0.7171, 0.6945], ["O", 0.742, 0.1022, 0.092], ["Ca", 0.3907, 0.0432, 0.6519], ["Ca", 0.6222, 0.5994, 0.7584], ["Ca", 0.6196, 0.1831, 0.5912], ["O", 0.7794, 0.5715, 0.6203], ["O", 0.1647, 0.7295, 0.0643], ["O", 0.8859, 0.3826, 0.3512], ["O", 0.9959, 0.6305, 0.2044], ["O", 0.87, 0.3883, 0.0854], ["Ca", 0.5699, 0.2383, 0.1379], ["Ca", 0.3721, 0.6847, 0.9917], ["O", 0.281, 0.7673, 0.5395], ["Ca", 0.2245, 0.8741, 0.1769], ["O", 0.1422, 0.299, 0.9187], ["Ca", 0.8867, 0.9465, 0.7161], ["O", 0.8367, 0.8978, 0.3173], ["O", 0.9856, 0.0639, 0.5801], ["O", 0.5237, 0.0403, 0.9091], ["O", 0.4096, 0.6529, 0.2118], ["Ca", 0.7396, 0.7539, 0.2899], ["O", 0.2325, 0.479, 0.2814], ["O", 0.1871, 0.3713, 0.4706], ["O", 0.7619, 0.5865, 0.8805], ["Ca", 0.8688, 0.0391, 0.4365], ["Ca", 0.1976, 0.5346, 0.8496], ["O", 0.6114, 0.3588, 0.5117], ["O", 0.6811, 0.2696, 0.2844], ["Ca", 0.074, 0.3797, 0.3086], ["O", 0.9668, 0.1889, 0.035], ["O", 0.2513, 0.4237, 0.69], ["O", 0.8382, 0.7401, 0.0854], ["Ta", 0.1252, 0.4553, 0.5953], ["Ca", 0.422, 0.0786, 0.3472], ["Ca", 0.6094, 0.9794, 0.0762], ["Ca", 0.8971, 0.523, 0.4836], ["Ca", 0.3701, 0.0472, 0.0248], ["Ca", 0.9953, 0.7781, 0.3476], ["Ca", 0.8756, 0.9841, 0.1668], ["O", 0.8954, 0.7518, 0.7005], ["O", 0.6095, 0.286, 0.9554], ["O", 0.2222, 0.0089, 0.3393], ["Ta", 0.1129, 0.0472, 0.6803], ["Ca", 0.2865, 0.3385, 0.0589], ["O", 0.0998, 0.5761, 0.4923], ["O", 0.8498, 0.6988, 0.4453], ["Ca", 0.0961, 0.735, 0.6365], ["O", 0.1927, 0.7746, 0.3295], ["O", 0.217, 0.251, 0.2823], ["O", 0.669, 0.1615, 0.7738], ["O", 0.2997, 0.5103, 0.0042], ["O", 0.3715, 0.2474, 0.445], ["Ca", 0.7367, 0.4229, 0.9662], ["Ta", 0.475, 0.7891, 0.242], ["O", 0.4278, 0.349, 0.2144], ["O", 0.6634, 0.523, 0.1186], ["O", 0.7656, 0.9291, 0.8644], ["Ca", 0.5514, 0.8739, 0.5108], ["O", 0.2678, 0.7126, 0.8311], ["O", 0.5179, 0.055, 0.5075], ["Ca", 0.1917, 0.1773, 0.4668], ["Ta", 0.3298, 0.3605, 0.3375], ["Ta", 0.7322, 0.339, 0.4092], ["O", 0.7905, 0.2213, 0.5044], ["O", 0.5692, 0.721, 0.365], ["O", 0.1932, 0.0173, 0.059], ["O", 0.0837, 0.8976, 0.7272]]}, "structure_after_r2scan": {"lattice_angstrom": [[11.91, 0.082, 0.277], [0.082, 12.178, 0.072], [0.277, 0.072, 11.989]], "sites_fractional": [["O", 0.5268, 0.7116, 0.8839], ["O", 0.1308, 0.2068, 0.6504], ["Ta", 0.7886, 0.7422, 0.5947], ["O", 0.7103, 0.5053, 0.3651], ["Ca", 0.5844, 0.8723, 0.8001], ["Ca", 0.8497, 0.7424, 0.8919], ["Ca", 0.8578, 0.2384, 0.1914], ["Ca", 0.2665, 0.2546, 0.7766], ["O", 0.0275, 0.5146, 0.9485], ["Ta", 0.0035, 0.7464, 0.0952], ["O", 0.8947, 0.3409, 0.8614], ["Ca", 0.6518, 0.683, 0.0229], ["Ta", 0.5411, 0.1842, 0.8536], ["O", 0.412, 0.4728, 0.4115], ["Ca", 0.169, 0.8595, 0.8882], ["Ca", 0.9038, 0.5107, 0.767], ["Ca", 0.102, 0.1203, 0.934], ["O", 0.77, 0.8998, 0.5831], ["O", 0.9556, 0.1154, 0.2872], ["Ca", 0.9282, 0.2319, 0.6657], ["O", 0.9758, 0.0937, 0.8018], ["Ca", 0.5936, 0.5781, 0.5013], ["O", 0.0721, 0.8626, 0.494], ["Ca", 0.5367, 0.5038, 0.2506], ["O", 0.0915, 0.3765, 0.1225], ["O", 0.6153, 0.8149, 0.1625], ["Ca", 0.1635, 0.5492, 0.1224], ["Ta", 0.2207, 0.8809, 0.444], ["O", 0.0779, 0.5628, 0.7067], ["O", 0.9974, 0.8169, 0.9533], ["O", 0.2261, 0.0616, 0.792], ["O", 0.6308, 0.7356, 0.6307], ["O", 0.464, 0.221, 0.7166], ["Ca", 0.82, 0.1681, 0.9207], ["O", 0.4577, 0.8885, 0.6747], ["O", 0.9725, 0.4022, 0.6048], ["O", 0.4046, 0.8846, 0.3586], ["O", 0.3966, 0.2169, 0.9409], ["O", 0.0205, 0.867, 0.1832], ["Ca", 0.1238, 0.1158, 0.2074], ["Ca", 0.2772, 0.6178, 0.3895], ["Ca", 0.4263, 0.39, 0.586], ["Ta", 0.0049, 0.3631, 0.989], ["Ca", 0.832, 0.5278, 0.1946], ["O", 0.2259, 0.0103, 0.5615], ["O", 0.494, 0.0714, 0.165], ["O", 0.3977, 0.8488, 0.1121], ["O", 0.4773, 0.5515, 0.649], ["Ca", 0.3896, 0.7192, 0.6878], ["O", 0.7487, 0.1078, 0.0939], ["Ca", 0.3882, 0.0456, 0.6482], ["Ca", 0.6139, 0.593, 0.7603], ["Ca", 0.6225, 0.1815, 0.5875], ["O", 0.7779, 0.5756, 0.622], ["O", 0.1663, 0.7283, 0.0636], ["O", 0.8877, 0.3852, 0.3488], ["O", 0.0017, 0.6298, 0.2144], ["O", 0.8648, 0.3902, 0.0844], ["Ca", 0.5816, 0.2237, 0.1376], ["Ca", 0.3627, 0.6853, 0.9861], ["O", 0.2786, 0.7647, 0.5381], ["Ca", 0.2186, 0.8746, 0.1746], ["O", 0.1466, 0.3055, 0.9146], ["Ca", 0.8758, 0.947, 0.7363], ["O", 0.8292, 0.904, 0.3226], ["O", 0.9783, 0.0637, 0.5873], ["O", 0.5287, 0.0353, 0.9013], ["O", 0.4158, 0.6541, 0.2274], ["Ca", 0.7417, 0.7583, 0.2872], ["O", 0.2376, 0.4765, 0.275], ["O", 0.1819, 0.3672, 0.4652], ["O", 0.7551, 0.5827, 0.8784], ["Ca", 0.8673, 0.0377, 0.4437], ["Ca", 0.199, 0.5324, 0.8426], ["O", 0.614, 0.364, 0.5174], ["O", 0.6798, 0.2796, 0.2833], ["Ca", 0.076, 0.3837, 0.3081], ["O", 0.9722, 0.199, 0.0384], ["O", 0.2494, 0.4195, 0.6806], ["O", 0.8396, 0.7155, 0.0936], ["Ta", 0.1212, 0.4543, 0.5911], ["Ca", 0.4268, 0.0761, 0.3452], ["Ca", 0.6348, 0.9713, 0.0539], ["Ca", 0.8949, 0.5285, 0.477], ["Ca", 0.3791, 0.0407, 0.0297], ["Ca", 0.9966, 0.7802, 0.3549], ["Ca", 0.8807, 0.9935, 0.1743], ["O", 0.8965, 0.7505, 0.7042], ["O", 0.6228, 0.2732, 0.9504], ["O", 0.2188, 0.0085, 0.3362], ["Ta", 0.1069, 0.0463, 0.6813], ["Ca", 0.2936, 0.3398, 0.057], ["O", 0.0989, 0.5736, 0.4873], ["O", 0.8454, 0.7056, 0.4489], ["Ca", 0.0991, 0.7367, 0.6436], ["O", 0.1952, 0.7763, 0.3294], ["O", 0.2191, 0.2515, 0.2774], ["O", 0.6828, 0.1559, 0.7667], ["O", 0.302, 0.5102, 0.9965], ["O", 0.3688, 0.2426, 0.4431], ["Ca", 0.7285, 0.4265, 0.9717], ["Ta", 0.4748, 0.7928, 0.2453], ["O", 0.4338, 0.3428, 0.2111], ["O", 0.6595, 0.5287, 0.1149], ["O", 0.7447, 0.8924, 0.89], ["Ca", 0.5582, 0.8787, 0.5106], ["O", 0.2567, 0.7119, 0.823], ["O", 0.5237, 0.0564, 0.5033], ["Ca", 0.1868, 0.1751, 0.4638], ["Ta", 0.3305, 0.3561, 0.3361], ["Ta", 0.7333, 0.344, 0.4069], ["O", 0.7916, 0.2229, 0.4961], ["O", 0.5713, 0.7327, 0.3713], ["O", 0.1939, 0.0181, 0.0564], ["O", 0.0765, 0.8994, 0.7326]]}, "run_times": ["r²SCAN and HSE06 on the channel's crystal in our DFT code (4 atoms): 11 s on 16 vCPUs (Intel Xeon).", "melt and quench of the insulator on the channel with PET-MAD, 10 runs (292 atoms): 1,267 to 3,493 s each on 16 vCPUs (AMD EPYC, Intel Xeon).", "r²SCAN relaxation of the stack in our DFT code, 10 runs (382 atoms): 546 to 2,180 s each on 16 vCPUs (Intel Xeon).", "melt, quench and vibrations of the glass with PET-MAD, on its energy's gradient, 6 runs (115 atoms): 4,521 to 5,007 s each on 4 vCPUs (AMD EPYC).", "r²SCAN relaxation of the glass in our DFT code, 6 runs (115 atoms): 109 to 456 s each on 16 vCPUs (AMD EPYC, Intel Xeon).", "levels of the glass in our DFT code, once with HSE06 and twice with dielectric-dependent PBE0, 6 runs (115 atoms): 312 to 505 s each on 16 vCPUs (AMD EPYC, Intel Xeon)."]}